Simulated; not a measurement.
{"formula": "C10H24N2O4", "space_group": "C2/m", "property": "orbital make-up of the electronic states", "method": {"name": "r²SCAN+rVV10, with Löwdin's projections of the states", "program": "our DFT code", "known_error": "In our tests on 61 crystals, our DFT code and VASP agreed within 0.05 eV on a centre and 1 point on a share nine times in ten, but another choice of orbitals often changes a share by 10 to 60% of itself, and typically moves a centre by 0.1 eV, or by 0.3 for an early metal's d and 0.7 for a metal's p."}, "notes": ["Our DFT code projects the states on free atoms' orbitals, made orthogonal by Löwdin's method, and our own script averages over energy, so counts and shares are approximate.", "A shell's centre is the mean energy of the middle 80% of its filled states, over all its element's atoms, and its marks are the means around their 10% and 90% points. Its count includes its share of the bonds, so a formally empty shell has one too.", "What a shell has below the lowest energy that is counted, as in the 2s bands of N, O and F, is left out, so its count can be short.", "Energies are from the valence-band top, and states are counted down to −12 eV. A shell may have gaps between its marks, so its centre is a mean and needn't be a level. Weight in a distant band can pull a mark far out, and the centre too.", "The shares of the highest filled and the lowest empty state are means over any states that are degenerate with them. Those within 0.3 eV can differ, since a flatter band nearby can outweigh that state.", "The rest of the states lies in shells that aren't named, such as most elements' outer s, or in no orbital, as between the atoms.", "The remaining notes are on the crystal's structure and ground state.", "In a crystal of molecules, the gap in r²SCAN+rVV10 was typically 35 to 45% narrower than by G₀W₀ in our tests."], "structure": {"cell": {"a": 11.184, "b": 7.644, "c": 8.585, "beta": 113.65}, "sites": [["C", "4g", 0, 0.1023, 0], ["C", "4i", 0.2612, 0, 0.725], ["C", "4i", 0.388, 0, 0.6984], ["C", "8j", 0.181, 0.1639, 0.6511], ["H", "4i", 0.2141, 0, 0.9388], ["H", "4i", 0.3665, 0, 0.5627], ["H", "8j", 0.0538, 0.3839, 0.2444], ["H", "8j", 0.0929, 0.1653, 0.6763], ["H", "8j", 0.153, 0.167, 0.5139], ["H", "8j", 0.1495, 0.3873, 0.0329], ["H", "8j", 0.2373, 0.2817, 0.707], ["O", "8j", 0.0902, 0.1758, 0.9729], ["N", "4i", 0.2972, 0, 0.9136]], "relaxed_in": "r²SCAN+rVV10", "starting_structure": "a measured one from the Crystallography Open Database"}, "values": {"filled_shells": {"C 2p": {"electrons_per_atom": 2.8, "centre_eV": -4.57, "lower_mark_eV": -7.6, "upper_mark_eV": -2.8}, "H 1s": {"electrons_per_atom": 0.6, "centre_eV": -5.03, "lower_mark_eV": -8.4, "upper_mark_eV": -3.0}, "O 2p": {"electrons_per_atom": 4.7, "centre_eV": -2.85, "lower_mark_eV": -6.7, "upper_mark_eV": -0.2}, "N 2p": {"electrons_per_atom": 3.9, "centre_eV": -6.91, "lower_mark_eV": -8.9, "upper_mark_eV": -3.4}}, "shares_within_0.3_eV_of_the_valence_band_top_percent": {"O 2p": 84, "C 2p": 6, "N 2p": 4, "H 1s": 1, "the rest": 5}, "shares_within_0.3_eV_of_the_conduction_band_bottom_percent": {"O 2p": 47, "C 2p": 47, "H 1s": 1, "the rest": 5}, "shares_of_the_highest_filled_state_percent": {"O 2p": 72, "C 2p": 12, "N 2p": 7, "H 1s": 1, "the rest": 8}, "shares_of_the_lowest_empty_state_percent": {"C 2p": 46, "O 2p": 45, "H 1s": 2, "N 2p": 1, "the rest": 7}}, "ground_state": {"method": "r²SCAN+rVV10", "program": "our DFT code", "energy_above_hull_meV_per_atom": 57, "magnetic_order": "none"}, "notes_on_the_results": {"notes": ["The remaining notes are on the crystal's structure and ground state.", "Its volume ends 8% smaller and its cell's c ends 8% shorter than in the measured structure from which it began. The calculation leaves out thermal and zero-point expansion."]}, "run_times": {"this_property": ["Our DFT code, r²SCAN+rVV10 single point with density of states (40 atoms, 4×4×4 k-mesh, 567-point k-mesh for the density of states): 35 s on 16 vCPUs (AMD EPYC)."]}}